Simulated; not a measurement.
{"subject": "Diffusion of one Na adatom on bare TiC(100)", "series": ["Adatoms on bare TiC(100), in which the adatom changes", "Na adatoms on bare faces of compounds and semiconductors, in which the substrate changes"], "substrate": "The cell has Ti₃₆C₃₆ and one adatom, in 9.17 × 9.17 Å at 90°, and is 22.0 Å high. The slab was cut from the bulk crystal, with 4 atomic layers. The lowest 2 are held at the bulk's places. Its lattice constants are r²SCAN+rVV10's. The clean slab was relaxed in each semilocal method, also from one random shake, which found nothing lower by over 0.02 eV.", "method": {"r²SCAN+rVV10": "Plane-wave PAW in the DFT code, with a cutoff of 450 eV (the middle of a smooth one), 4 × 4 k-points shifted off Γ, Gaussian smearing of 0.15 eV extrapolated to zero, and a dipole correction. Sites and saddles were run without spin, unless a test of each found a lower magnetic state. Each site and saddle is converged to 0.03 eV/Å on DFT's own forces, and each saddle's DFT curvature along its path is negative or nearly zero, unless a doubt says otherwise. Forces had an SCF tolerance of 1e-6 eV an atom, which is looser than the default. Each energy had the default, and the program's search for lower electronic states.", "rev-vdW-DF2": "Converged in the same way in the same cell, with a cutoff of 420 eV. Its points began at r²SCAN+rVV10's, and it had no search of its own for other sites or paths.", "RPBE": "Converged in the same way in the same cell, with a cutoff of 420 eV. Its points began at r²SCAN+rVV10's, and it had no search of its own for other sites or paths.", "search": "The learned potential PET-MAD-S v1.6.0 and then PET-OMAD-S v1.0.0, corrected to this case's 12 r²SCAN+rVV10 points, proposed the structures. From 6 unlike places it found 1 site and traced 1 path between sites. Exchange with the surface's atoms isn't covered. Every energy here is DFT's, but which sites a saddle joins, and the stability of each point in other directions, rest on that corrected potential.", "left_out": "The energies have no zero-point or thermal part, and no spin–orbit coupling. The cell is neutral, and the surface has no defects but those named."}, "known_errors": ["Against 87 measured barriers on flat faces, mostly of metals, r²SCAN+rVV10's median error is 26% (0.08 eV), more often too high than too low, which misses our mark of 20%. Between cases that share an adatom or a substrate and differ by over 0.1 eV, it has the right order in 169 of 186 pairs, with a mean error of 47% of the mean difference. The measurements have errors too, and those of different laboratories sometimes differ severalfold. Only 9 of them aren't on metals (Ge(001), Si(001), TiO2(110), graphene), and there the median error is 31% (0.09 eV), or 26% in PBEsol.", "Against 26 measured adsorption energies of metal atoms, nearly all on metals, r²SCAN+rVV10's median error is 26% (0.53 eV; always guessing the measured median gives 15%), and it binds too strongly in 21. That misses our mark of 10%.", "A harder search from other starts, begun on another potential, was made for 19 random cases of this sort (4 slower ones, on the less symmetric faces above all, had not ended, and may do worse). It changed 1 of 18 barriers by over 0.03 eV (+0.12 eV), and 3 more had a value in only one of the searches. Rearranged structures are only met by chance, and it met one over 0.1 eV below the usual search's lowest in 4 of those cases. In one its lowest site was 0.1 eV (3%) lower.", "Thicker or wider slabs of this sort weren't tried with an adatom."], "meanings": "An adsorption energy is from the clean slab and the free atom, and is negative where the atom binds. A barrier for hopping is the highest saddle on the lowest route that was found from the adatom's lowest site to a copy of it, less that site's energy. A structure counts as rearranged, and not as a site, if an atom of the slab has left its place, or if the adatom lies over 2 Å below where it would touch the slab from above (by covalent radii).", "energies_eV": {"barrier for hopping, in the easiest direction": {"r²SCAN+rVV10": 0.047, "rev-vdW-DF2": 0.053, "RPBE": 0.043}, "adsorption energy": {"r²SCAN+rVV10": -1.704, "rev-vdW-DF2": -1.577, "RPBE": -1.271}}, "agreement_between_methods": ["The barrier for hopping spans 0.010 eV among these 3 methods, or 21% of their mean size.", "The adsorption energy spans 0.433 eV among these 3 methods, or 29% of their mean size.", "They agree on the sign of each energy that more than one of them gives."], "rates_per_second": {"about": "At 25, 100, 250 and 400 °C, for crossing one copy of that saddle from the site that its barrier counts from, by transition-state theory with no tunnelling or recrossing. Every method takes r²SCAN+rVV10's prefactors, which treat the adatom alone, on a held slab, as a quantum harmonic oscillator. The prefactors haven't been checked against measurements, and an error of 0.1 eV in a barrier changes a rate 49-fold at 25 °C and 5.6-fold at 400 °C.", "hopping, in the easiest direction": {"prefactor": "8.6e11, 8.6e11, 8.6e11, 8.6e11 (from vibrations of 1.4, 1.4 and 6.7 THz at the site, and 2.6 and 5.8 THz across the saddle)", "note": "The barrier is under 3 kT from 25 °C in r²SCAN+rVV10, rev-vdW-DF2 and RPBE. The motion is then no longer by separate hops, and the rate is only a scale.", "r²SCAN+rVV10": "1.4e11, 2.0e11, 3.0e11, 3.8e11", "rev-vdW-DF2": "1.1e11, 1.7e11, 2.6e11, 3.4e11", "RPBE": "1.6e11, 2.3e11, 3.3e11, 4.1e11", "fastest_over_slowest": "1.5, 1.4, 1.2, 1.2"}}, "routes_in_r²SCAN+rVV10": {"barrier for hopping, in the easiest direction": "Routes of this height span the whole plane. On the corrected potential one of them has 1 move, of 3.1 Å, and advances by (0.0, -3.1) Å."}, "sites_and_saddles_in_r²SCAN+rVV10": {"lowest site": {"nearest_neighbours_A": "1 C at 2.39, 4 Ti at 3.36", "height_over_the_clean_slab's_outermost_atom_A": 2.44, "most_displaced_atom_of_the_slab": "C, by 0.05 Å", "adatom's_Bader_charge_e": 0.86, "adatom's_Hirshfeld_moment_muB": 0.0, "change_in_the_work_function_eV": -2.14, "atoms_around_the_adatom_A": "Na 0.00 0.00 0.00; C 0.00 0.00 -2.39; Ti 1.53 1.53 -2.56; Ti 1.53 -1.54 -2.56; Ti -1.54 1.53 -2.56; Ti -1.54 -1.54 -2.56; C 3.05 0.00 -2.41; C 0.00 3.05 -2.42; C 0.00 -3.06 -2.42; C -3.06 0.00 -2.42"}, "saddle of the hop": {"energy_over_the_lowest_site_eV": 0.047, "nearest_neighbours_A": "1 C at 2.73, 1 C at 2.74, 1 Ti at 2.94, 1 Ti at 2.95", "height_over_the_clean_slab's_outermost_atom_A": 2.35, "most_displaced_atom_of_the_slab": "C, by 0.07 Å", "adatom's_Bader_charge_e": 0.86, "adatom's_Hirshfeld_moment_muB": 0.0, "change_in_the_work_function_eV": -2.0, "adatom's_rough_share_of_the_motion_along_the_path": 0.99, "atoms_around_the_adatom_A": "Na 0.00 0.00 0.00; C -0.02 1.50 -2.28; C -0.02 -1.52 -2.28; Ti 1.53 -0.01 -2.50; Ti -1.57 -0.01 -2.50; C 3.04 1.52 -2.34; C 3.04 -1.53 -2.34; C -3.08 1.52 -2.34; C -3.08 -1.53 -2.34; Ti 1.51 3.05 -2.44"}}, "clean_surface": {"work_function_eV": {"r²SCAN+rVV10": 4.51, "rev-vdW-DF2": 4.66, "RPBE": 4.27}, "top_layer's_d_band_centre_from_the_Fermi_level_eV": {"r²SCAN+rVV10": {"Ti": 1.91}}}, "free_atom": {"moment_muB": {"r²SCAN+rVV10": 1.0, "rev-vdW-DF2": 1.0, "RPBE": 1.0}}, "run_times": ["r²SCAN+rVV10 relaxation of a clean slab (72 atoms): 227 s on 16 vCPUs (AMD EPYC).", "search for sites and paths on the learned potential PET-MAD-S v1.6.0 (73 atoms): 54 s on 8 vCPUs (AMD EPYC).", "r²SCAN+rVV10 single points that steer the search in the DFT code, 2 runs (73 atoms): 14 to 15 s each on one H100.", "search for sites and paths on the learned potential PET-OMAD-S v1.0.0, corrected to the DFT points so far, 3 runs (73 atoms): 84 to 147 s each on 8 vCPUs (AMD EPYC, Intel Xeon).", "r²SCAN+rVV10 points that settle a minimum, and its search for lower states, in the DFT code, 2 runs (73 atoms): 36 to 47 s each on one H100.", "r²SCAN+rVV10 points that settle a saddle, and its search for lower states, in the DFT code (73 atoms): 46 s on one H100.", "r²SCAN+rVV10 single point of a clean slab, with the search for lower states, in the DFT code (72 atoms): 916 s on 16 vCPUs (Intel Xeon).", "r²SCAN+rVV10 states of a free atom in the DFT code (1 atoms): 26 s on 8 vCPUs (AMD EPYC).", "r²SCAN+rVV10 single points for the adatom's vibrations in the DFT code, 2 runs (73 atoms): 18 to 21 s each on one H100.", "rev-vdW-DF2 relaxation of a clean slab, 2 runs (72 atoms): 14 to 147 s each on 16 vCPUs (AMD EPYC).", "rev-vdW-DF2 single point of a clean slab, with the search for lower states, in the DFT code (72 atoms): 226 s on 16 vCPUs (Intel Xeon).", "rev-vdW-DF2 states of a free atom in the DFT code (1 atoms): 87 s on 8 vCPUs (Intel Xeon).", "rev-vdW-DF2 points that settle a minimum, and its search for lower states, in the DFT code (73 atoms): 29 s on one H100.", "rev-vdW-DF2 points that settle a saddle, and its search for lower states, in the DFT code (73 atoms): 38 s on one H100.", "RPBE relaxation of a clean slab, 2 runs (72 atoms): 15 to 129 s each on 16 vCPUs (AMD EPYC).", "RPBE single point of a clean slab, with the search for lower states, in the DFT code (72 atoms): 181 s on 16 vCPUs (Intel Xeon).", "RPBE states of a free atom in the DFT code (1 atoms): 10 s on 8 vCPUs (AMD EPYC).", "RPBE points that settle a minimum, and its search for lower states, in the DFT code (73 atoms): 21 s on one H100.", "RPBE points that settle a saddle, and its search for lower states, in the DFT code (73 atoms): 30 s on one H100."]}